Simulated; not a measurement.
{"formula": "La3Au2", "space_group": "I4/mmm", "property": "electric field gradients and quadrupole couplings", "method": {"name": "r²SCAN", "program": "dft", "known_error": "These runs use the DFT code's usual PAW data, as the ground state did."}, "notes": ["The gradients are for atoms at rest. Vzz is the tensor's principal value of largest size. A coupling is the size of eQVzz/h, for the isotope's tabulated quadrupole moment Q (Stone, IAEA, INDC(NDS)-0833, 2021). A site's number counts its element's sites in the structure's order.", "Spin–orbit coupling is left out, which can move the gradients at and beside Au. In our tests it moved some heavy elements' by next to nothing, and Bi's in Bi₂Se₃ by over half.", "The gradients are those of the magnetic state, whose order, uneven filling of the orbitals or slight distortion can give a site a gradient or an asymmetry that the structure's symmetry forbids. Where it makes a site's atoms differ, the largest is given. An NQR line leaves out the hyperfine field of that order, which would split it.", "The remaining notes are on the crystal's structure and ground state.", "r²SCAN can give a metal moments that are too large, or that the real one lacks, and can choose the wrong order."], "caution": "Some of these results are doubtful; see the notes after them.", "values": {"sites": {"La1": {"Vzz_1e21_V_per_m2": 2.29, "asymmetry": 0.0, "isotope": "139La", "quadrupole_coupling_size_MHz": 11.4, "highest_NQR_line_MHz": 2.44}, "La2": {"Vzz_1e21_V_per_m2": 3.61, "asymmetry": 0.0, "isotope": "139La", "quadrupole_coupling_size_MHz": 18.0, "highest_NQR_line_MHz": 3.85}, "Au": {"Vzz_1e21_V_per_m2": -5.09, "asymmetry": 0.0, "Vzz_axis": "along c", "isotope": "197Au", "quadrupole_coupling_size_MHz": 67.3, "highest_NQR_line_MHz": 33.7}}}, "structure": {"cell": {"a": 3.81, "c": 20.286}, "sites": [["La", "2a", 0, 0, 0], ["La", "4e", 0, 0, 0.1802], ["Au", "4e", 0, 0, 0.405]], "relaxed_in": "r²SCAN", "starting_structure": "a calculated one from the Alexandria database"}, "ground_state": {"method": "r²SCAN", "program": "dft", "energy_above_hull_meV_per_atom": 60, "magnetic_order": "antiferromagnetic"}, "notes_on_the_results": {"notes": ["By Löwdin's projections in the DFT code, Au's d orbitals hold 9.59 electrons, and dxy + dx²−y² − (dxz + dyz)/2 − dz² is −0.01, with z along the axis of Vzz. These counts move charge from anions to cations, so they compare only between sites with like neighbours, and to about 0.03 electron. A positive imbalance makes Vzz more positive, but uneven p orbitals, which aren't counted, often outweigh it.", "The gradient at Au is less sure than the known error says. Those of linear gold(I) were 11 to 38% too small, and those of square-planar gold(III) up to 1.9 mm/s off, most of all where the measured one is near zero.", "At La1 and La2, a coarser mesh of k-points may change the gradient by up to a quarter, or by 0.04 × 10²¹ V/m² where it is small.", "The remaining notes are on the crystal's structure and ground state.", "Another structure of this formula, one built by analogy with a form of Y₃Au₂, in space group P4/mbm, lies 24 meV per atom below the crystal."]}, "run_times": {"this_property": ["r²SCAN single point with electric field gradients (10 atoms, 1,350 k-points, spin-polarised): 71 s on 16 vCPUs (Intel Xeon).", "r²SCAN single point with electric field gradients on a coarser k-mesh as a check (10 atoms, 676 k-points, spin-polarised): 5.9 min on 4 vCPUs (Intel Xeon).", "r²SCAN single point (10 atoms, 392 k-points, spin-polarised): 56 s on 16 vCPUs (Intel Xeon).", "Together these used 58 vCPU-minutes."]}}